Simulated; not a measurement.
{"formula": "Li2PbGeTe4", "space_group": "Cm", "property": "relaxed structure and formation energy", "method": {"name": "r²SCAN+rVV10", "program": "dft"}, "notes": ["A learned potential took the relaxation's first steps, and DFT finished it. No distortion of lower symmetry was looked for, except any that an order of spins or orbitals brings, so the crystal may be unstable against one.", "The values with spin–orbit coupling rest on a further run, with no atom moved. All the others leave it out. In our tests on four compounds of Pb, formation energies lay 0.12 eV per atom below measured enthalpies on average without the coupling, and 0.03 below with it.", "The hull is built from a list of measured and predicted phases of these elements, in the same method. Most of those were relaxed by a learned potential and then loosely by DFT, which in a few left the potential's cell as it was.", "Without spin–orbit coupling, which lowers free atoms of Tl, Pb, Bi and Po, the cohesive energy is too high.", "A label such as Te1 counts that element's sites, in the structure's order.", "The formation energy is relative to bcc Li, fcc Pb, diamond Ge and trigonal Te.", "Our list of phases has no other structure of this formula, so none was compared.", "Its two gaps alone don't show whether spin–orbit coupling has inverted the bands.", "Without spin–orbit coupling, the gap in r²SCAN+rVV10 of a compound of Pb, Bi or Po can be far wider than the real one, as it is in PbTe and Bi₂Te₃."], "values": {"formation_energy_eV_per_atom": -0.549, "energy_above_hull_meV_per_atom": 36, "cohesive_energy_eV_per_atom": 3.1, "band_gap_eV": 0.72, "gap_is_direct": true, "least_direct_gap_eV": 0.72, "density_g_per_cm3": 5.55, "volume_Å3_per_atom": 30.06, "magnetic_order": "none", "formation_energy_with_spin_orbit_eV_per_atom": -0.524, "band_gap_with_spin_orbit_eV": 0.64, "least_direct_gap_with_spin_orbit_eV": 0.73, "dimensions_of_bonding": 3, "is_polar": true, "nearest_neighbours_Å": {"Ge–Te": 2.58, "Li–Te": 2.76, "Pb–Te": 3.12}, "neighbours": {"Li": "4 Te at 2.76 to 2.79 Å [LiTe₄, with angles of 91 to 150°]", "Pb": "7 Te at 3.12 to 3.78 Å [1 more Te at 3.95 Å]", "Ge": "4 Te (2 at 2.58 and 2 at 2.59 Å) [GeTe₄ tetrahedron]", "Te1": "1 Ge at 2.59 Å, 2 Li at 2.76 Å and 1 Pb at 3.12 Å", "Te2": "1 Ge at 2.59 Å, 2 Li at 2.78 Å and 1 Pb at 3.20 Å", "Te3": "1 Ge at 2.58 Å, 2 Li at 2.77 and 2.79 Å and 2 Pb at 3.37 and 3.74 Å"}, "lowest_mixture_of_other_formulas": [{"formula": "LiGeTe2", "space_group": "P-1", "share_of_atoms": 0.5, "formation_energy_eV_per_atom": -0.483, "structure_is_from": "the Materials Project"}, {"formula": "PbTe", "space_group": "Fm-3m", "share_of_atoms": 0.25, "formation_energy_eV_per_atom": -0.489, "structure_is_from": "the Materials Project"}, {"formula": "Li2Te", "space_group": "Fm-3m", "share_of_atoms": 0.188, "formation_energy_eV_per_atom": -1.178, "structure_is_from": "the Materials Project"}, {"formula": "Te", "share_of_atoms": 0.062}], "energy_above_that_mixture_meV_per_atom": 36}, "structure": {"cell": {"a": 8.682, "b": 10.469, "c": 6.817, "beta": 129.08}, "sites": [["Li", "4b", 0, 0.2491, 0], ["Pb", "2a", 0.0505, 0, 0.5623], ["Ge", "2a", 0.4969, 0, 0.4871], ["Te", "2a", 0.1301, 0, 0.0774], ["Te", "2a", 0.5227, 0, 0.8872], ["Te", "4b", 0.1683, 0.2955, 0.4997]], "relaxed_in": "r²SCAN+rVV10", "before_relaxation": {"source": "a calculated one from the Alexandria database", "space_group": "Cm", "cell": {"a": 9.047, "b": 10.522, "c": 6.899, "beta": 129.48}, "sites": [["Li", "4b", 0, 0.2478, 0], ["Pb", "2a", 0.0574, 0, 0.5596], ["Ge", "2a", 0.4936, 0, 0.4801], ["Te", "2a", 0.1332, 0, 0.0695], ["Te", "2a", 0.509, 0, 0.874], ["Te", "4b", 0.1674, 0.2955, 0.502]]}}, "notes_on_the_results": {"notes": ["Through its 4 Te, Li shares edges with 3 Pb, and corners with 4 Li (Li–Te–Li 142 to 144°), 1 Pb and 4 Ge. Through its 7 Te, Pb shares edges with 6 Li and 2 Ge, and corners with 2 Li, 6 Pb and 3 Ge. Through its 4 Te, Ge shares edges with 2 Pb, and corners with 8 Li and 3 Pb.", "No moments survive from a start with parallel spins.", "The band gap is direct, at the zone-boundary point k = (1, 0, −0.5). Here k is in the reciprocal axes of the conventional cell."], "on_the_method": {"known_error": "On compounds with a large volume per atom in our tests, it missed measured formation enthalpies by 0.06 eV per atom and volumes by 1.7% on average. Its competing phases and elements may have used any of our builds. Put on one zero, their energies agreed within 0.13 meV per atom in nine of ten, but about one magnetic run in fifty ended in another state."}}, "run_times": {"relaxation_and_ground_state": ["The learned potential PET-MAD, first guess at the structure, which DFT may not use (8 atoms): 15 s on 4 vCPUs (AMD EPYC).", "r²SCAN+rVV10 single point, 3 runs (8 atoms): from 19 s (60 k-points) to 34 s (168 k-points) on 4 vCPUs (Intel Xeon), summing to 79 s.", "r²SCAN+rVV10 relaxation, 2 runs (8 atoms): 16 s (72 k-points, 6 steps) and 25 s (45 k-points, 9 steps) on 16 vCPUs (Intel Xeon).", "r²SCAN+rVV10 single point with band energies (8 atoms, 90 k-points, bands at 161 k-points): 33 s on 16 vCPUs (Intel Xeon).", "r²SCAN+rVV10 single point with band energies, 2 runs (8 atoms, 90 k-points): 26 s (bands at 16 k-points) and 31 s (bands at 15 k-points) on 4 vCPUs (Intel Xeon).", "r²SCAN+rVV10+SOC single point with band energies, 2 runs (8 atoms, 60 k-points): 19 s (with a search for the band edges over many further k-points) and 23 s (bands at 11 k-points) on 16 vCPUs (Intel Xeon).", "Together these used 41 vCPU-minutes."]}}